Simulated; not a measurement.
{"formula": "Sr2MnMoO6", "space_group": "P2_1/c", "property": "infrared spectrum", "method": {"name": "r²SCAN+U (U = 1.7 eV on Mn and 2.7 eV on Mo), from the harmonic vibrations at Γ and the Born charges, with those charges from Berry phases, and with the electronic permittivity in HSE06", "program": "dft", "known_error": "In our tests of r²SCAN on 200 measured infrared and Raman lines of 41 crystals, half of the frequencies were within 1.6% and nine in ten within 7%, soft ones worst, but no intensity was compared with a measurement; none of those tests was on a magnet."}, "notes": ["In our tests HSE06's electronic permittivity was 5% below the measured one in MnO, and 7 to 25% below PBEsol+U's in four oxides.", "By symmetry, the optical modes are 12Ag + 12Bg, seen in Raman spectra alone; and 17Au + 16Bu, seen in infrared spectra alone.", "The lines are at their harmonic, transverse frequencies. Stability away from Γ wasn't calculated. Intensities are areas, averaged over directions and for a mole of the formula as it's written. A relative one has the largest as 100, and is null where symmetry forbids the line. Brackets give the direction of the field that is absorbed. Only the main shares of the kinetic energy are given. A line with no motion named may still stretch bonds.", "The remaining notes are on the crystal's structure and ground state.", "In our tests on oxides of divalent Mn or Ni, the gap in r²SCAN with a U was mostly too narrow, by up to 1.8 eV.", "r²SCAN+U can choose the wrong magnetic order, or give one to a crystal that really has none."], "caution": "Some of these results are doubtful; see the notes after them.", "values": {"infrared_active_lines": 33, "strongest_line_cm-1": 560, "its_intensity_km_per_mol": 1524, "total_intensity_km_per_mol": 12301, "highest_polar_longitudinal_frequency_cm-1": 740, "lines": [{"frequency_cm-1": 87, "symmetry": "Au (∥ b)", "relative_intensity": 0, "raman_active": false, "kinetic_energy": "Sr 68%, Mo 18%"}, {"frequency_cm-1": 87, "symmetry": "Bu (⊥ b)", "relative_intensity": 1, "raman_active": false, "kinetic_energy": "Sr 79%, Mo 17%"}, {"frequency_cm-1": 91, "symmetry": "Ag", "relative_intensity": null, "raman_active": true, "kinetic_energy": "Sr 74%, O 26%"}, {"frequency_cm-1": 96, "symmetry": "Au (∥ b)", "relative_intensity": 4, "raman_active": false, "kinetic_energy": "Sr 83%"}, {"frequency_cm-1": 108, "symmetry": "Bg", "relative_intensity": null, "raman_active": true, "kinetic_energy": "Sr 73%, O 27%"}, {"frequency_cm-1": 110, "symmetry": "Ag", "relative_intensity": null, "raman_active": true, "kinetic_energy": "O 50%, Sr 50%"}, {"frequency_cm-1": 122, "symmetry": "Bg", "relative_intensity": null, "raman_active": true, "kinetic_energy": "O 67%, Sr 33%"}, {"frequency_cm-1": 124, "symmetry": "Bu (⊥ b)", "relative_intensity": 20, "raman_active": false, "kinetic_energy": "O 44%, Mo 22%, Mn 21%"}, {"frequency_cm-1": 131, "symmetry": "Bg", "relative_intensity": null, "raman_active": true, "kinetic_energy": "O 73%, Sr 27%"}, {"frequency_cm-1": 133, "symmetry": "Au (∥ b)", "relative_intensity": 8, "raman_active": false, "kinetic_energy": "Mn 35%, O 22%, Sr 22%"}, {"frequency_cm-1": 136, "symmetry": "Ag", "relative_intensity": null, "raman_active": true, "kinetic_energy": "Sr 96%"}, {"frequency_cm-1": 138, "symmetry": "Bu (⊥ b)", "relative_intensity": 22, "raman_active": false, "kinetic_energy": "Sr 39%, Mn 24%, O 21%"}, {"frequency_cm-1": 145, "symmetry": "Bg", "relative_intensity": null, "raman_active": true, "kinetic_energy": "Sr 77%, O 23%"}, {"frequency_cm-1": 145, "symmetry": "Au (∥ b)", "relative_intensity": 36, "raman_active": false, "kinetic_energy": "Sr 43%, O 34%, Mo 16%"}, {"frequency_cm-1": 146, "symmetry": "Au (∥ b)", "relative_intensity": 5, "raman_active": false, "kinetic_energy": "Mn 42%, Mo 35%, O 17%"}, {"frequency_cm-1": 156, "symmetry": "Bu (⊥ b)", "relative_intensity": 17, "raman_active": false, "kinetic_energy": "Sr 51%, O 26%"}, {"frequency_cm-1": 166, "symmetry": "Bg", "relative_intensity": null, "raman_active": true, "kinetic_energy": "Sr 77%, O 23%"}, {"frequency_cm-1": 167, "symmetry": "Ag", "relative_intensity": null, "raman_active": true, "kinetic_energy": "Sr 70%, O 30%"}, {"frequency_cm-1": 174, "symmetry": "Au (∥ b)", "relative_intensity": 42, "raman_active": false, "kinetic_energy": "Mn 55%, O 29%"}, {"frequency_cm-1": 184, "symmetry": "Bu (⊥ b)", "relative_intensity": 69, "raman_active": false, "kinetic_energy": "Mn 61%, O 34%"}, {"frequency_cm-1": 189, "symmetry": "Bu (⊥ b)", "relative_intensity": 40, "raman_active": false, "kinetic_energy": "Mn 67%, O 24%"}, {"frequency_cm-1": 190, "symmetry": "Au (∥ b)", "relative_intensity": 5, "raman_active": false, "kinetic_energy": "O 57%, Mn 39%"}, {"frequency_cm-1": 202, "symmetry": "Au (∥ b)", "relative_intensity": 0, "raman_active": false, "kinetic_energy": "O 68%, Mn 26%"}, {"frequency_cm-1": 205, "symmetry": "Bu (⊥ b)", "relative_intensity": 22, "raman_active": false, "kinetic_energy": "O 43%, Mn 38%"}, {"frequency_cm-1": 212, "symmetry": "Ag", "relative_intensity": null, "raman_active": true, "kinetic_energy": "O 96%"}, {"frequency_cm-1": 231, "symmetry": "Bu (⊥ b)", "relative_intensity": 9, "raman_active": false, "kinetic_energy": "O 84%"}, {"frequency_cm-1": 232, "symmetry": "Au (∥ b)", "relative_intensity": 3, "raman_active": false, "kinetic_energy": "O 51%, Mn 28%, Mo 21%"}, {"frequency_cm-1": 237, "symmetry": "Ag", "relative_intensity": null, "raman_active": true, "kinetic_energy": "O 94%"}, {"frequency_cm-1": 244, "symmetry": "Au (∥ b)", "relative_intensity": 7, "raman_active": false, "kinetic_energy": "O 62%, Mn 17%"}, {"frequency_cm-1": 255, "symmetry": "Bu (⊥ b)", "relative_intensity": 7, "raman_active": false, "kinetic_energy": "O 82%"}, {"frequency_cm-1": 256, "symmetry": "Bg", "relative_intensity": null, "raman_active": true, "kinetic_energy": "O 89%"}, {"frequency_cm-1": 281, "symmetry": "Au (∥ b)", "relative_intensity": 7, "raman_active": false, "kinetic_energy": "O 79%"}, {"frequency_cm-1": 301, "symmetry": "Bu (⊥ b)", "relative_intensity": 2, "raman_active": false, "kinetic_energy": "O 83%"}, {"frequency_cm-1": 318, "symmetry": "Au (∥ b)", "relative_intensity": 48, "raman_active": false, "kinetic_energy": "Mo 57%, O 26%, Mn 17%"}, {"frequency_cm-1": 329, "symmetry": "Bu (⊥ b)", "relative_intensity": 59, "raman_active": false, "kinetic_energy": "Mo 53%, O 31%, Mn 16%"}, {"frequency_cm-1": 336, "symmetry": "Bu (⊥ b)", "relative_intensity": 75, "raman_active": false, "kinetic_energy": "Mo 47%, O 40%"}, {"frequency_cm-1": 374, "symmetry": "Bu (⊥ b)", "relative_intensity": 1, "raman_active": false, "kinetic_energy": "O 59%, Mo 29%"}, {"frequency_cm-1": 380, "symmetry": "Ag", "relative_intensity": null, "raman_active": true, "kinetic_energy": "O 100%"}, {"frequency_cm-1": 386, "symmetry": "Au (∥ b)", "relative_intensity": 0, "raman_active": false, "kinetic_energy": "O 62%, Mo 27%"}, {"frequency_cm-1": 404, "symmetry": "Bg", "relative_intensity": null, "raman_active": true, "kinetic_energy": "O 99%"}, {"frequency_cm-1": 427, "symmetry": "Bg", "relative_intensity": null, "raman_active": true, "kinetic_energy": "O 100%"}, {"frequency_cm-1": 435, "symmetry": "Au (∥ b)", "relative_intensity": 1, "raman_active": false, "kinetic_energy": "O 84%"}, {"frequency_cm-1": 436, "symmetry": "Ag", "relative_intensity": null, "raman_active": true, "kinetic_energy": "O 100%"}, {"frequency_cm-1": 442, "symmetry": "Ag", "relative_intensity": null, "raman_active": true, "kinetic_energy": "O 100%"}, {"frequency_cm-1": 461, "symmetry": "Bg", "relative_intensity": null, "raman_active": true, "kinetic_energy": "O 100%"}, {"frequency_cm-1": 523, "symmetry": "Ag", "relative_intensity": null, "raman_active": true, "kinetic_energy": "O 100%", "motion": "stretches Mo–O"}, {"frequency_cm-1": 527, "symmetry": "Bg", "relative_intensity": null, "raman_active": true, "kinetic_energy": "O 100%", "motion": "stretches Mo–O"}, {"frequency_cm-1": 527, "symmetry": "Ag", "relative_intensity": null, "raman_active": true, "kinetic_energy": "O 100%", "motion": "stretches Mo–O"}, {"frequency_cm-1": 554, "symmetry": "Bu (⊥ b)", "relative_intensity": 2, "raman_active": false, "kinetic_energy": "O 91%", "motion": "stretches Mo–O"}, {"frequency_cm-1": 560, "symmetry": "Au (∥ b)", "relative_intensity": 100, "raman_active": false, "kinetic_energy": "O 94%", "motion": "stretches Mo–O"}, {"frequency_cm-1": 568, "symmetry": "Au (∥ b)", "relative_intensity": 0, "raman_active": false, "kinetic_energy": "O 91%", "motion": "stretches Mo–O"}, {"frequency_cm-1": 570, "symmetry": "Bu (⊥ b)", "relative_intensity": 99, "raman_active": false, "kinetic_energy": "O 95%", "motion": "stretches Mo–O"}, {"frequency_cm-1": 575, "symmetry": "Bu (⊥ b)", "relative_intensity": 92, "raman_active": false, "kinetic_energy": "O 95%", "motion": "stretches Mo–O"}, {"frequency_cm-1": 594, "symmetry": "Au (∥ b)", "relative_intensity": 0, "raman_active": false, "kinetic_energy": "O 83%, Mo 16%", "motion": "stretches Mo–O"}, {"frequency_cm-1": 672, "symmetry": "Bg", "relative_intensity": null, "raman_active": true, "kinetic_energy": "O 99%", "motion": "stretches Mo–O"}, {"frequency_cm-1": 751, "symmetry": "Bg", "relative_intensity": null, "raman_active": true, "kinetic_energy": "O 100%", "motion": "stretches Mo–O"}, {"frequency_cm-1": 764, "symmetry": "Ag", "relative_intensity": null, "raman_active": true, "kinetic_energy": "O 100%", "motion": "stretches Mo–O"}]}, "structure": {"cell": {"a": 5.662, "b": 5.676, "c": 9.788, "beta": 125.23}, "sites": [["Sr", "4e", 0.2543, 0.0281, 0.7495], ["Mn", "2a", 0, 0, 0], ["Mo", "2d", 0.5, 0, 0.5], ["O", "4e", 0.2011, 0.0128, 0.2642], ["O", "4e", 0.2655, 0.7047, 0.0321], ["O", "4e", 0.3317, 0.2317, 0.034]], "relaxed_in": "r²SCAN+U (U = 1.7 eV on Mn and 2.7 eV on Mo)", "starting_structure": "a measured one from the Crystallography Open Database"}, "ground_state": {"method": "r²SCAN+U", "program": "dft", "energy_above_hull_meV_per_atom": 0, "magnetic_order": "antiferromagnetic"}, "notes_on_the_results": {"notes": ["The second strongest line, at 570 cm⁻¹, is 99% as strong as the strongest, so a small error could make them change places.", "The Born charges, as means over directions and each element's atoms, are 2.55 for Sr, 2.98 for Mn, 7.94 for Mo and −2.67 for O."]}, "run_times": {"this_property": ["r²SCAN+U finite-difference Γ-point phonons with their ground state (40 atoms, 48 k-points, spin-polarised): 64 min on 16 vCPUs (AMD EPYC).", "r²SCAN+U single point with Berry-phase polarisation, 28 runs (40 atoms, 112 k-points, spin-polarised): 4.4 to 19 min each on 16 vCPUs, summing to 4.6 h.", "r²SCAN+U single point with Berry-phase polarisation, 3 runs (40 atoms, 112 k-points, spin-polarised): 48 to 50 s each on one H100 GPU, summing to 2.4 min.", "HSE06 single point (40 atoms, 16 k-points, spin-polarised): 99 s on 16 vCPUs (AMD EPYC).", "HSE06 DFPT permittivity and Born charges with their ground state (40 atoms, 16 k-points, spin-polarised): 93 min on 32 vCPUs (Intel Xeon).", "Together these used 141 vCPU-hours and 2.4 min of an H100."]}}